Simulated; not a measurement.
{"formula": "YNi2", "space_group": "P6/mmm", "property": "plasma frequency and Fermi velocity", "method": {"name": "r²SCAN", "program": "The DFT code and BoltzTraP2 26.3.1", "known_error": "In our tests on 28 metals, its plasma frequencies missed the measured ones by 13% in the median and were mostly too high, most of all in the magnets Fe and FeSn, at 1.7 and 2.6 times the measured."}, "notes": ["BoltzTraP2 interpolated the bands from 972 irreducible k-points. The sums over the Fermi surface are at 300 K, without spin–orbit coupling. The plasma frequency is Drude's, unscreened. All electrons are taken to have one mean free path λ, which isn't calculated. Correlations that make electrons heavier are left out.", "These are the figures of the magnetic order that is given, and can change much with that order."], "caution": "The crystal's structure or ground state is in some doubt; see the notes after the results.", "structure": {"cell": {"a": 3.94, "c": 3.81}, "sites": [["Y", "1a", 0, 0, 0], ["Ni", "2d", "1/3", "2/3", 0.5]], "relaxed_in": "r²SCAN", "starting_structure": "a calculated one from the Alexandria database"}, "values": {"plasma_frequency_eV": 3.4, "rms_fermi_velocity_1e5_m_per_s": 4.83, "resistivity_times_mean_free_path_1e-16_ohm_m2": 22.8, "lowest_plasma_frequency_eV": 3.33, "highest_plasma_frequency_eV": 3.43, "resistivity_times_mean_free_path_along_best_axis_1e-16_ohm_m2": 21.0, "resistivity_times_mean_free_path_along_worst_axis_1e-16_ohm_m2": 23.8}, "ground_state": {"method": "r²SCAN", "program": "dft", "energy_above_hull_meV_per_atom": 28, "magnetic_order": "antiferromagnetic"}, "notes_on_the_results": {"notes": ["The plasma frequency is 3.43 eV in the ab plane and 3.33 along c, with a root mean square of 3.40. On their own k-mesh, these sums have 0.32 states per eV and atom at the Fermi level.", "The resistivity times λ is 23.8 × 10⁻¹⁶ Ω m² in the ab plane and 21.0 along c, with a harmonic mean of 22.8.", "The remaining notes are on the crystal's structure and ground state.", "Another structure of this formula, one from the Materials Project in space group Fd-3m, lies 23 meV per atom below the crystal.", "DFT often gives a metal weak moments that the real one lacks, so this one's may not be real."]}, "run_times": {"this_property": ["r²SCAN single point with band energies, 8 runs (6 atoms, 2,601 k-points, spin-polarised): from 10 s (bands at 76 k-points) to 21 s (bands at 486 k-points) on 16 vCPUs (AMD EPYC), summing to 2.4 min.", "BoltzTraP2, band interpolation and Boltzmann transport, 4 runs (6 atoms): from 8 s (8 bands, 76 irreducible k-points) to 18 s (8 bands, 972 irreducible k-points) on 4 vCPUs (Intel Xeon), summing to 51 s.", "Together these used 42 vCPU-minutes."]}}